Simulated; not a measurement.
{"formula": "Ti3O3N2", "space_group": "Cm", "property": "point defect", "of": {"defect": "Nb on Ti's site", "site": ["Ti", "2a", 0.73, 0, 0.8882]}, "method": {"name": "HSE06 supercell at one k-point, with the atoms held where r²SCAN left them after a search in PBEsol, and corrected for its size", "program": "VASP 6.6.1, with our DFT code for the band gap and the permittivities, and pydefect 0.10.1 for the correction"}, "notes": ["Only the nearest neighbours are listed, so longer bonds may be left out.", "In such a compound of Ti, HSE06's gap may be too wide as well as too narrow, and the levels' depths err with it.", "The remaining notes are on the crystal's structure and ground state.", "The gap in r²SCAN is typically 20 to 30% too narrow, by our tests."], "caution": "Some of these results are doubtful; see the notes after them.", "structure": {"cell": {"a": 9.812, "b": 3.777, "c": 9.899, "beta": 90.57}, "sites": [["Ti", "2a", 0, 0, 0], ["Ti", "2a", 0.0079, 0, 0.3932], ["Ti", "2a", 0.0652, 0, 0.6951], ["Ti", "2a", 0.675, 0, 0.1936], ["Ti", "2a", 0.7204, 0, 0.4966], ["Ti", "2a", 0.73, 0, 0.8882], ["O", "2a", 0.1121, 0, 0.1842], ["O", "2a", 0.5503, 0, 0.0184], ["O", "2a", 0.6155, 0, 0.6898], ["O", "2a", 0.8186, 0, 0.3256], ["O", "2a", 0.909, 0, 0.8215], ["O", "2a", 0.9099, 0, 0.559], ["N", "2a", 0.1694, 0, 0.8663], ["N", "2a", 0.1708, 0, 0.5209], ["N", "2a", 0.5591, 0, 0.3649], ["N", "2a", 0.8192, 0, 0.0599]], "relaxed_in": "r²SCAN", "starting_structure": "a calculated one from the Alexandria database"}, "values": {"host_band_gap_eV": 2.98, "stable_charges": [1, 0], "further_charges_may_be_stable": true, "transition_levels": [{"charges": "+1/0", "above_valence_band_eV": null, "below_conduction_band_eV": null}]}, "ground_state": {"method": "r²SCAN", "program": "our DFT code", "energy_above_hull_meV_per_atom": 36, "magnetic_order": "none"}, "notes_on_the_results": {"notes": ["Charges from +1 to −1 were calculated, in a supercell of 80 atoms whose images lie 9.8 Å apart. There, at one mean-value k-point, away from Γ, VASP relaxed twelve defect structures with PBEsol, and then, with r²SCAN, the best at each charge that the defect held. A relaxation stops, often at its first step in the second functional, once it is predicted to gain under 4 meV more in the first or 8 meV in the second, and that gain is counted. One that runs out of steps may have up to 50 meV left. The size correction (after Kumagai and Oba) uses a static permittivity of 26 to 57 by axis. Of three sites it is on the one that is lowest at a charge of +1, by 0.26 and 0.33 eV in PBEsol. Its other charges were started only there, and on another site its levels may differ. Of the six sites that Ti has, only three were calculated.", "VASP then ran HSE06 on two of the defect's structures and on the perfect cell, with the atoms held. Those are the states that were stable in r²SCAN or might become so, with any other spin that lay lowest in PBEsol but that neither of the two could hold, and the hybrid hasn't tested any other charge. The valence-band top is the perfect cell's highest level, moved by r²SCAN's step from its k-point to the true top, and the gap of 3.0 eV is HSE06's by our DFT code.", "A carrier is widely spread in the hybrid. In so small a cell its exchange with itself and the size correction then make its level too deep, so that isn't settled.", "As the Fermi level rises through the gap, the defect's charge goes from +1 to 0. (+1/0) isn't settled, and came out 2.86 eV above the valence-band top and 0.12 eV below the conduction-band bottom. No negative state was found to be stable in the gap (but no starting structure put a second electron into the first one's distortion).", "Counting from the valence-band top, the study from r²SCAN's energies, in the same gap, has (+1/0) at 2.85 eV. That study's energy at a charge of 0 isn't plain r²SCAN's, whose self-interaction tends to spread a carrier. The trapped electron's energy is taken from its orbital, as calculated in the same structure without that carrier. Not all of that study's levels are settled.", "At a charge of +1, it has 3 O at 1.92 to 2.31 Å and 3 N at 1.93 to 2.01 Å, where Ti had 3 O at 1.88 to 2.25 Å and 3 N at 1.90 to 1.99 Å. At a charge of 0, with one unpaired electron and 32% of the atoms' spin on one Ti, it has 3 O at 1.93 to 2.32 Å and 3 N at 1.93 to 2.02 Å, where Ti had 3 O at 1.88 to 2.25 Å and 3 N at 1.90 to 1.99 Å.", "At a charge of 0 a carrier has a wide orbital, which in so small a cell gains up to 0.14 eV too much by exchange with itself, so it may be bound that much less.", "Where Nb has a partly filled d or f shell, its levels are less sure, since its structures and spins come from semilocal functionals, and a hybrid too can misplace such a shell. At a charge of −1 the extra electrons spread widely from each of the search's usual starting structures that settled in PBEsol, whose conduction band lies too low. So four distorted starting structures were relaxed again at a k-point where that band lies 0.06 eV higher. None gave a settled structure with those electrons localised in the gap. A DX centre isn't ruled out.", "The remaining notes are on the crystal's structure and ground state.", "Another structure of this formula, one from the Materials Project in space group Cm too but with its atoms arranged differently, lies 26 meV per atom below the crystal."], "on_the_method": {"known_error": "Twenty donors' levels were 0.13 eV from measured ones on average, but the eight deeper than 0.1 eV were 0.3 off and the worst 1.2."}}, "run_times": {"this_property": ["Our DFT code, r²SCAN single point (16 atoms, 48 k-points): 12 s on 4 vCPUs (AMD EPYC).", "Our DFT code, HSE06 single point with band energies (16 atoms, 60 k-points, bands at 4 k-points): 2.1 min on 16 vCPUs (AMD EPYC).", "Our DFT code, r²SCAN single point with band energies (16 atoms, 108 k-points, bands at 4 k-points): 21 s on 4 vCPUs (AMD EPYC).", "Our DFT code, r²SCAN DFPT Γ-point phonons, permittivity and Born charges with their ground state (16 atoms, 80 k-points, further k-points of its own for the field's response): 61 s on 16 vCPUs (AMD EPYC).", "pydefect, finite-size charge corrections, 22 runs: 2 to 3 s each on 4 vCPUs, summing to 49 s.", "Its runs, timed or not, include those on the perfect crystal, and the semilocal search for the defect's structures."]}}